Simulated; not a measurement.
{"formula": "Ba4Ge3S9Cl2", "space_group": "P6_3", "property": "surface energy and band edges", "of": {"face": "(1 0 -1 1)", "terminations": ["S (out of BaS), with Ba at 0.48 Å, half a plane of S at 0.61 Å and S at 1.12 Å beneath it as cut", "Cl, with half a plane of S at 0.19 Å, Ba (out of BaS) at 0.78 Å and Cl at 1.01 Å beneath it as cut"]}, "method": {"name": "r²SCAN+rVV10 on a slab", "program": "dft"}, "notes": ["The cut isn't flat, but goes round some atoms.", "The slab's two sides differ, so its energy and stress are their means, and any pair of numbers is in the order of the terminations.", "The slab is bare and stoichiometric. A learned potential (PET-OMat) chose its cut.", "The remaining notes are on the crystal's structure and ground state.", "The gap in r²SCAN+rVV10 is typically 20 to 30% too narrow, by our tests."], "caution": "Some of these results are doubtful; see the notes after them.", "values": {"mean_surface_energy_J_per_m2": null, "ionisation_energy_eV": null, "electron_affinity_eV": null}, "structure": {"cell": {"a": 9.787, "c": 12.058}, "sites": [["Ba", "2b", "1/3", "2/3", 0], ["Ba", "6c", 0.076, 0.3294, 0.6836], ["Ge", "6c", 0.1154, 0.4459, 0.3524], ["S", "6c", 0.0707, 0.7535, 0.9393], ["S", "6c", 0.0863, 0.4241, 0.1738], ["S", "6c", 0.1147, 0.6635, 0.4164], ["Cl", "2a", 0, 0, 0.2196], ["Cl", "2b", "1/3", "2/3", 0.7411]], "relaxed_in": "r²SCAN+rVV10", "starting_structure": "a measured one from the Crystallography Open Database", "slab": {"atoms": 108, "thickness_A": 20.8, "surface_cell": {"a": 9.79, "b": 15.53, "gamma": 71.6}}}, "ground_state": {"method": "r²SCAN+rVV10", "program": "dft", "energy_above_hull_meV_per_atom": 0, "magnetic_order": "none"}, "notes_on_the_results": {"notes": ["Those differ slightly, which adds to the error of any difference between the runs, and can by itself fail a check.", "As cut, the slab has an electric field inside, from a polar cut or from charge that passes between its sides, and it wasn't relaxed. Another termination of this face needn't have one. Such a field tilts a slab's levels, and makes its energy depend on its thickness. So its figures are unreliable, and none is given as a value.", "The cut breaks 9.7 Ba–S (3.17 to 3.54 Å) and 2.8 Ba–Cl (2.96 to 3.12 Å) bonds per nm², besides 0.7 Ba–S (3.91 Å) contacts, for the two new faces together."], "on_the_method": {"known_error": "None applies, since it gives no value."}}, "run_times": {"this_property": ["The learned potential PET-OMat, first guess at the structure, which DFT may not use (36 atoms): 10 s on 4 vCPUs (Intel Xeon).", "The learned potential PET-OMat, screening and relaxations of candidate slabs, 6 runs: from 2.0 min (at most 128 atoms, 1 face) to 7.1 min (at most 128 atoms, 9 faces) on 16 vCPUs (AMD EPYC), summing to 23 min.", "r²SCAN+rVV10 relaxation in a fixed cell, 2 runs (4 k-points, cell with vacuum): 69 s (72 atoms, 6 steps) and 98 s (108 atoms, 7 steps) on 16 vCPUs (AMD EPYC).", "r²SCAN+rVV10 single point, 17 runs: from 15 s (36 atoms, 18 k-points) to 7.7 min (108 atoms, 24 k-points, cell with vacuum) on 16 vCPUs (AMD EPYC), summing to 38 min.", "r²SCAN+rVV10 single point (36 atoms, 15 k-points): 37 s on 4 vCPUs (AMD EPYC).", "r²SCAN+rVV10 single point, 3 runs (180 atoms, 18 k-points, cell with vacuum): 9.6 to 26 min each on 32 vCPUs, summing to 52 min.", "r²SCAN+rVV10 single point with band energies, 2 runs: 10 s (36 atoms, 18 k-points, bands at 1 k-point) and 3.8 min (108 atoms, 6 k-points, bands at 12 k-points, cell with vacuum) on 16 vCPUs (AMD EPYC).", "r²SCAN+rVV10 single point with band energies (36 atoms, 2×2×2 k-mesh, bands at 1 k-point): 16 s on 4 vCPUs (AMD EPYC).", "HSE06 single point with band energies (36 atoms, 2×2×2 k-mesh, bands at 1 k-point): 32 s on 32 vCPUs (AMD EPYC).", "HSE06 single point (72 atoms, 2 k-points, cell with vacuum): 1.8 min on 16 vCPUs (AMD EPYC).", "r²SCAN+rVV10 single point, 2 runs (72 atoms, cell with vacuum): 3.1 min (9 k-points) and 6.8 min (36 k-points) on 16 vCPUs (AMD EPYC).", "Together these used 49 vCPU-hours.", "These runs were for 7 cuts of its faces together."]}}